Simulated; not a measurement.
{"formula": "FePtGaO6", "space_group": "P-31c", "property": "orbital make-up of the electronic states", "method": {"name": "r²SCAN+U (U = 2.5 eV on Fe), with Löwdin's projections of the states", "program": "our DFT code", "known_error": "In our tests on eleven compounds of Cr to Ni, VASP's U, which acts on other orbitals than our DFT code's, gave the d states 1 to 9 points more of the valence edge, in one made the lowest empty state another band's, and moved the d states' centre up by up to 0.4 eV and the anion's p down by up to 0.6 in the five where those were compared, while another choice of orbitals often changes a share by 10 to 60% of itself."}, "notes": ["Our DFT code projects the states on free atoms' orbitals, made orthogonal by Löwdin's method, and our own script averages over energy, so counts and shares are approximate.", "A shell's centre is the mean energy of the middle 80% of its filled states, over all its element's atoms, and its marks are the means around their 10% and 90% points. Its count includes its share of the bonds, so a formally empty shell has one too.", "What a shell has below the lowest energy that is counted, as in the 2s bands of N, O and F, is left out, so its count can be short.", "Energies are from the valence-band top, and states are counted down to −12 eV, or −17 for Ga 4s. A shell may have gaps between its marks, so its centre is a mean and needn't be a level. Weight in a distant band can pull a mark far out, and the centre too.", "The U lowers the filled states of the shell that it acts on and raises the empty ones, so these figures depend on its size.", "The shares of the highest filled and the lowest empty state are means over any states that are degenerate with them. Those within 0.3 eV can differ, since a flatter band nearby can outweigh that state.", "The rest of the states lies in shells that aren't named, such as most elements' outer s, or in no orbital, as between the atoms. Most metals' empty p shells aren't projected on, so their neighbours' counts and shares take in part of that weight.", "These states are calculated without spin–orbit coupling, which would split Pt 5d, and could mix or swap the make-up of the band edges.", "The remaining notes are on the crystal's structure and ground state.", "With spin–orbit coupling a gap in r²SCAN+U is usually too narrow, so it needn't be nearer the real one than the gap without.", "The magnetic orders were compared without spin–orbit coupling, which is strong on Pt, and can change which is lowest.", "r²SCAN+U can choose the wrong magnetic order, or give one to a crystal that really has none."], "caution": "The crystal's structure or ground state is in some doubt; see the notes after the results.", "structure": {"cell": {"a": 5.024, "c": 8.572}, "sites": [["Fe", "2b", 0, 0, 0], ["Pt", "2c", "1/3", "2/3", 0.25], ["Ga", "2d", "2/3", "1/3", 0.25], ["O", "12i", 0.0009, 0.3424, 0.1281]], "relaxed_in": "r²SCAN+U (U = 2.5 eV on Fe)", "starting_structure": "a calculated one from the Alexandria database"}, "values": {"filled_shells": {"Fe 3d": {"electrons_per_atom": 5.6, "centre_eV": -6.0, "lower_mark_eV": -7.6, "upper_mark_eV": -2.1}, "Pt 5d": {"electrons_per_atom": 7.2, "centre_eV": -4.77, "lower_mark_eV": -7.3, "upper_mark_eV": -0.8}, "Ga 4s": {"electrons_per_atom": 0.5, "centre_eV": -5.89, "lower_mark_eV": -7.8, "upper_mark_eV": -2.6}, "Ga 4p": {"electrons_per_atom": 0.6, "centre_eV": -4.47, "lower_mark_eV": -7.1, "upper_mark_eV": -1.7}, "O 2p": {"electrons_per_atom": 4.9, "centre_eV": -3.16, "lower_mark_eV": -6.7, "upper_mark_eV": -0.7}}, "shares_within_0.3_eV_of_the_valence_band_top_percent": {"O 2p": 72, "Pt 5d": 21, "Fe 3d": 3, "Ga 4p": 1, "the rest": 2}, "shares_within_0.3_eV_of_the_conduction_band_bottom_percent": {"O 2p": 70, "Pt 5d": 24, "Fe 3d": 3, "Ga 4p": 1, "the rest": 2}, "shares_of_the_highest_filled_state_percent": {"O 2p": 71, "Pt 5d": 22, "Fe 3d": 5, "the rest": 3}, "shares_of_the_lowest_empty_state_percent": {"O 2p": 69, "Pt 5d": 25, "Fe 3d": 3, "Ga 4p": 1, "Ga 4s": 1, "the rest": 2}}, "ground_state": {"method": "r²SCAN+U", "program": "our DFT code", "energy_above_hull_meV_per_atom": 143, "magnetic_order": "antiferromagnetic", "kind_of_order_is_decided_in_this_method": false}, "notes_on_the_results": {"notes": ["The remaining notes are on the crystal's structure and ground state.", "In its magnetic order, a distortion shifts atoms by up to 0.06 Å, which is averaged out in the structure that is given.", "The electrons with a U may settle in several states, and this is the lowest that a search found in this cell.", "The crystal has moments on Pt, which has no U, and in our tests on such compounds so narrow a gap in r²SCAN+U was typically a seventh of HSE06's."]}, "run_times": {"this_property": ["Our DFT code, r²SCAN+U single point with density of states (18 atoms, 196 k-points, 1,183-point k-mesh for the density of states, spin-polarised): 1.8 min on 16 vCPUs (AMD EPYC)."]}}